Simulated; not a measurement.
{"material": "amorphous SiO₂/largely crystalline HfO₂ with an oxide layer of 75% Li and 25% V", "family": "dipole layers between amorphous silica and largely crystalline hafnia", "design": {"dopant": "V", "codopant": "Li", "share": 75}, "added_cations_1e14_per_cm2": {"Li": 5.44, "V": 1.81}, "method": "Learned potentials made this structure. NEP89 quenched the two films, and PET-MAD relaxed them, and then, with every mass set to 25 u, melted the middle of the stack at 5000 K, held it at 3200 K for 4.5 ps, cooled it to 1400 K in 9 ps and then to 100 K, and relaxed it. r²SCAN at 500 eV (PAW, Γ point, dipole correction) then relaxed it for up to 12 steps, towards 0.12 eV/Å. Atoms tagged 0 stayed where the potentials put them, and those tagged 2 moved as one body. The undoped stacks' and crystalline oxides' values were calculated beforehand in the DFT code, with the same PAW files. A threshold shift is the vacuum step of a blank, which is the same stack with a layer of HfO₂, less this stack's.", "check_against_measurements": "This method missed its check: for six elements, differences between mean shifts were 0.32 V off, where 0.25 was allowed and predicting no change gives 0.44. That supports a large change's direction, and not its size. The other quantities are unchecked. No measured shift was compared for Li. No measured shift was compared for V.", "limits": "There is no silicon channel, gate metal or fixed charge, and the layer was put at the interface by hand. The potentials have no explicit long-range electrostatics. PET-MAD's energies favour large dipoles more than r²SCAN's do, so it probably exaggerates differences between layers. The slab's free faces can set its gap. The melt's height is fixed by an assumed volume for each oxide, which the added thickness mostly repeats.", "note": "This is one small glass. Its step scatters from glass to glass by 0.6 to 1.2 V, depending on the layer, so only the mean of many is a prediction. A state's shares are as the DFT code divides it among the atoms, and another division would give other shares.", "zero_of_the_shifts": "The blank only adds HfO₂ to HfO₂, which should shift nothing, yet its vacuum step lies 0.26 ± 0.05 V from that of the stack with no layer, for an unknown cause. So the zero of these shifts is unsure by about that much, and those from the blank were mostly more negative than the measured ones.", "threshold_shift_of_all_cells_V": {"mean": -0.813, "standard_error": 0.087, "cells": 126, "mean_from_the_stack_with_no_layer": -0.547}, "r2SCAN": {"vacuum_step_hafnia_less_silica_eV": 0.16, "slab_gap_eV": 2.231, "highest_filled_state_shares": {"O": 0.95, "Si": 0.0, "Hf": 0.05, "Li": 0.0, "V": 0.0}, "lowest_empty_state_shares": {"O": 0.27, "Si": 0.0, "Hf": 0.03, "Li": 0.01, "V": 0.69}, "threshold_shift_V": -1.187, "largest_force_left_eV_per_angstrom": 0.076, "dopants": {"Li": {"effective_coordination_number": 3.21, "oxygen_bond_angstrom": 1.996, "share_of_its_oxygens_on_Si": 0.37, "share_of_its_oxygens_on_Hf": 0.68}, "V": {"effective_coordination_number": 3.78, "oxygen_bond_angstrom": 1.713, "share_of_its_oxygens_on_Si": 0.22, "share_of_its_oxygens_on_Hf": 0.67}}, "Si_O_Si_bridges": 43, "oxygens_on_one_Si": 10, "O_O_bonds": 0}, "structure_from_the_learned_potentials": {"cell_angstrom": [10.5, 10.5, 28.0], "elements": "O Si O Si O O O O O O Si O Si O O O O Si O Si O O O Si O O Si O O O O Si Si Si O O Si O Si O O O O O O O Si Si Si O Si O Si Si O Si O O O O Si O Si Si O O O O O O Si O O Hf O O O O O O O Hf O O Hf O O Hf Hf Hf Hf O O O O O Hf O O O O O Hf O Hf Hf Hf O Hf O Hf Hf O O O Hf O Hf Hf O O O O Hf O O O O O O Hf O O Hf O O Hf O O Hf Hf O O O Li O Li V Li Li Li O O V Li O O O O O", "tags": "1000110001011011010110111001100111110001110011100010011110000100000001001121121222111222111222112121122121211221121121122122122221122211211222111111111111111111", "positions_angstrom": [[1.444, 3.81, 9.498], [8.499, 0.38, 6.446], [6.005, 5.307, 8.038], [9.253, 5.872, 6.981], [7.289, 1.72, 12.22], [6.6, 3.582, 10.197], [2.183, 1.842, 8.226], [8.112, 10.235, 7.889], [0.698, 2.908, 6.306], [6.054, 9.189, 9.493], [9.8, 2.844, 7.153], [9.387, 5.658, 10.49], [1.033, 2.251, 9.293], [5.594, 0.103, 7.419], [2.557, 5.832, 10.632], [9.011, 10.381, 12.129], [1.512, 9.627, 7.895], [6.112, 8.06, 10.67], [10.091, 1.973, 8.49], [8.782, 6.983, 9.835], [4.192, 4.162, 9.448], [7.318, 10.379, 5.434], [7.016, 1.104, 9.691], [3.157, 7.264, 11.028], [3.889, 0.637, 11.265], [7.854, 5.862, 6.148], [1.434, 7.113, 6.132], [8.663, 7.806, 12.787], [0.54, 8.801, 12.35], [1.994, 0.681, 5.866], [9.397, 4.352, 7.519], [9.501, 8.857, 11.918], [2.746, 1.625, 11.692], [2.815, 4.291, 10.263], [6.355, 8.829, 12.07], [4.736, 7.236, 10.783], [5.011, 2.874, 6.231], [5.503, 6.865, 5.93], [4.252, 7.87, 5.938], [7.21, 6.986, 10.202], [2.709, 7.612, 12.521], [1.432, 1.36, 10.616], [9.069, 6.907, 8.244], [4.816, 9.271, 5.222], [9.409, 8.394, 10.354], [2.662, 8.418, 9.895], [7.495, 2.31, 10.691], [2.5, 8.381, 8.287], [2.096, 2.129, 6.622], [8.59, 2.023, 6.423], [1.399, 7.987, 13.459], [5.71, 4.23, 5.65], [5.738, 3.947, 8.914], [9.432, 4.484, 11.593], [8.458, 2.12, 17.554], [8.596, 1.11, 13.093], [8.798, 4.901, 13.015], [1.685, 7.072, 7.751], [0.053, 6.23, 6.013], [9.991, 10.393, 6.14], [1.025, 9.971, 6.365], [8.937, 3.066, 10.854], [6.66, 10.376, 8.601], [6.28, 5.552, 6.437], [3.852, 8.416, 7.405], [5.303, 1.534, 5.349], [3.381, 3.003, 6.197], [5.571, 2.79, 7.775], [1.128, 8.597, 5.537], [2.974, 3.263, 11.558], [5.718, 0.02, 5.796], [2.946, 6.941, 5.446], [8.346, 5.21, 19.167], [6.569, 0.939, 18.527], [6.416, 9.25, 20.958], [4.756, 4.534, 15.423], [3.721, 7.862, 17.845], [6.413, 4.003, 20.959], [8.188, 7.124, 15.22], [8.166, 3.677, 22.77], [8.166, 8.928, 22.771], [4.664, 5.118, 21.252], [6.576, 10.127, 17.123], [1.096, 7.56, 17.72], [9.88, 6.551, 18.539], [9.914, 9.251, 20.954], [1.172, 1.235, 22.717], [8.164, 10.366, 21.244], [9.374, 2.29, 15.565], [2.955, 0.904, 18.465], [4.678, 4.117, 17.492], [9.918, 1.277, 20.763], [4.666, 1.235, 22.717], [2.912, 4.004, 20.96], [9.9, 2.075, 13.428], [0.389, 1.931, 16.908], [4.666, 10.365, 21.245], [3.216, 2.703, 17.776], [1.163, 3.675, 22.778], [0.581, 6.76, 14.159], [2.782, 10.425, 16.729], [6.415, 6.527, 20.768], [2.914, 7.781, 22.349], [1.063, 5.332, 19.14], [2.914, 2.528, 22.344], [9.496, 5.639, 14.787], [9.915, 2.531, 22.345], [8.156, 3.907, 15.507], [1.195, 3.322, 13.405], [1.16, 8.928, 22.772], [1.165, 5.116, 21.252], [9.94, 0.719, 18.266], [0.256, 3.86, 15.062], [2.917, 1.281, 20.757], [6.096, 6.531, 13.645], [2.743, 6.405, 18.706], [4.661, 3.675, 22.773], [7.86, 4.167, 17.54], [2.429, 8.508, 16.508], [9.918, 4.0, 20.958], [8.158, 1.238, 22.715], [1.191, 0.107, 19.085], [1.171, 6.488, 22.721], [1.164, 10.367, 21.244], [9.597, 5.391, 16.94], [2.919, 6.531, 20.765], [2.913, 9.256, 20.962], [9.914, 6.527, 20.768], [8.167, 6.487, 22.723], [0.498, 4.231, 11.883], [7.962, 8.908, 16.474], [6.413, 1.278, 20.759], [4.666, 8.925, 22.771], [6.416, 7.779, 22.349], [6.591, 8.986, 14.776], [9.599, 9.984, 16.778], [9.915, 7.783, 22.347], [4.375, 5.232, 19.089], [2.727, 5.166, 16.883], [6.413, 2.53, 22.342], [8.167, 5.117, 21.25], [4.665, 6.484, 22.727], [4.71, 0.241, 19.087], [8.231, 0.056, 19.186], [5.612, 0.166, 11.963], [6.12, 2.869, 18.006], [1.404, 3.584, 17.195], [3.33, 5.457, 15.244], [6.744, 6.665, 18.805], [2.226, 0.352, 14.8], [6.448, 5.515, 15.255], [8.33, 7.747, 18.051], [3.473, 7.12, 15.208], [7.024, 7.862, 13.629], [2.727, 10.402, 9.956], [2.542, 4.739, 13.938], [2.214, 1.547, 13.233], [1.809, 9.049, 14.604], [8.2, 0.85, 14.634], [6.351, 5.369, 17.223]]}, "structure_after_r2SCAN": {"cell_angstrom": [10.5, 10.5, 28.0], "elements": "O Si O Si O O O O O O Si O Si O O O O Si O Si O O O Si O O Si O O O O Si Si Si O O Si O Si O O O O O O O Si Si Si O Si O Si Si O Si O O O O Si O Si Si O O O O O O Si O O Hf O O O O O O O Hf O O Hf O O Hf Hf Hf Hf O O O O O Hf O O O O O Hf O Hf Hf Hf O Hf O Hf Hf O O O Hf O Hf Hf O O O O Hf O O O O O O Hf O O Hf O O Hf O O Hf Hf O O O Li O Li V Li Li Li O O V Li O O O O O", "tags": "1000110001011011010110111001100111110001110011100010011110000100000001001121121222111222111222112121122121211221121121122122122221122211211222111111111111111111", "positions_angstrom": [[1.452, 3.823, 9.458], [8.499, 0.38, 6.446], [6.005, 5.307, 8.038], [9.253, 5.872, 6.981], [7.283, 1.733, 12.206], [6.579, 3.574, 10.201], [2.183, 1.842, 8.226], [8.112, 10.235, 7.889], [0.698, 2.908, 6.306], [6.054, 9.167, 9.453], [9.8, 2.844, 7.153], [9.404, 5.682, 10.47], [1.035, 2.264, 9.289], [5.594, 0.103, 7.419], [2.553, 5.838, 10.616], [9.032, 10.423, 12.099], [1.512, 9.627, 7.895], [6.11, 8.06, 10.648], [10.091, 1.973, 8.49], [8.77, 6.995, 9.827], [4.188, 4.185, 9.416], [7.318, 10.379, 5.434], [7.008, 1.104, 9.685], [3.157, 7.262, 11.025], [3.851, 0.63, 11.288], [7.854, 5.862, 6.148], [1.434, 7.113, 6.132], [8.654, 7.857, 12.768], [0.543, 8.798, 12.251], [1.994, 0.681, 5.866], [9.397, 4.352, 7.519], [9.489, 8.89, 11.879], [2.735, 1.66, 11.7], [2.814, 4.303, 10.236], [6.37, 8.863, 12.019], [4.732, 7.241, 10.77], [5.011, 2.874, 6.231], [5.503, 6.865, 5.93], [4.252, 7.87, 5.938], [7.197, 6.967, 10.191], [2.708, 7.63, 12.508], [1.417, 1.389, 10.625], [9.069, 6.907, 8.244], [4.816, 9.271, 5.222], [9.358, 8.43, 10.318], [2.652, 8.407, 9.892], [7.489, 2.314, 10.682], [2.5, 8.381, 8.287], [2.096, 2.129, 6.622], [8.59, 2.023, 6.423], [1.383, 8.034, 13.414], [5.71, 4.23, 5.65], [5.738, 3.947, 8.914], [9.432, 4.497, 11.561], [8.414, 2.239, 17.506], [8.599, 1.138, 13.073], [8.788, 4.926, 12.968], [1.685, 7.072, 7.751], [0.053, 6.23, 6.013], [9.991, 10.393, 6.14], [1.025, 9.971, 6.365], [8.923, 3.084, 10.813], [6.66, 10.376, 8.601], [6.28, 5.552, 6.437], [3.852, 8.416, 7.405], [5.303, 1.534, 5.349], [3.381, 3.003, 6.197], [5.571, 2.79, 7.775], [1.128, 8.597, 5.537], [2.99, 3.28, 11.522], [5.718, 0.02, 5.796], [2.946, 6.941, 5.446], [8.28, 5.31, 19.08], [6.48, 1.042, 18.45], [6.339, 9.341, 20.87], [4.691, 4.622, 15.344], [3.658, 7.942, 17.761], [6.337, 4.094, 20.871], [8.129, 7.197, 15.152], [8.09, 3.768, 22.682], [8.089, 9.02, 22.683], [4.587, 5.208, 21.165], [6.52, 10.259, 17.019], [1.016, 7.667, 17.662], [9.815, 6.647, 18.471], [9.838, 9.342, 20.866], [1.096, 1.326, 22.63], [8.088, 10.457, 21.156], [9.331, 2.366, 15.545], [2.88, 1.008, 18.398], [4.61, 4.206, 17.405], [9.841, 1.368, 20.675], [4.59, 1.326, 22.629], [2.835, 4.095, 20.872], [9.874, 2.131, 13.389], [0.345, 2.019, 16.874], [4.589, 10.456, 21.157], [3.155, 2.794, 17.694], [1.086, 3.766, 22.69], [0.554, 6.822, 14.127], [2.725, 10.509, 16.666], [6.338, 6.618, 20.68], [2.838, 7.872, 22.261], [0.99, 5.412, 19.044], [2.838, 2.619, 22.257], [9.453, 5.704, 14.75], [9.838, 2.622, 22.258], [8.108, 3.987, 15.441], [1.165, 3.373, 13.395], [1.084, 9.019, 22.684], [1.088, 5.207, 21.164], [9.868, 0.816, 18.234], [0.206, 3.928, 15.02], [2.841, 1.372, 20.669], [6.042, 6.587, 13.567], [2.67, 6.492, 18.629], [4.584, 3.766, 22.685], [7.785, 4.271, 17.463], [2.359, 8.599, 16.452], [9.841, 4.091, 20.87], [8.081, 1.329, 22.627], [1.121, 0.189, 19.01], [1.094, 6.579, 22.633], [1.087, 10.458, 21.156], [9.538, 5.498, 16.859], [2.843, 6.622, 20.677], [2.837, 9.346, 20.875], [9.838, 6.618, 20.68], [8.09, 6.578, 22.635], [0.494, 4.22, 11.828], [7.901, 9.025, 16.401], [6.336, 1.369, 20.671], [4.589, 9.016, 22.683], [6.339, 7.87, 22.262], [6.514, 9.043, 14.705], [9.536, 10.094, 16.722], [9.838, 7.874, 22.259], [4.292, 5.307, 19.001], [2.655, 5.271, 16.792], [6.336, 2.621, 22.255], [8.09, 5.208, 21.162], [4.588, 6.575, 22.639], [4.633, 0.332, 18.994], [8.141, 0.153, 19.102], [5.584, 0.169, 11.988], [6.06, 2.966, 17.902], [1.344, 3.696, 17.167], [3.27, 5.554, 15.164], [6.685, 6.772, 18.72], [2.245, 0.419, 14.781], [6.376, 5.573, 15.183], [8.264, 7.85, 17.96], [3.419, 7.217, 15.136], [7.0, 7.897, 13.603], [2.602, 10.332, 10.105], [2.492, 4.813, 13.855], [2.207, 1.611, 13.238], [1.754, 9.135, 14.532], [8.191, 0.88, 14.607], [6.284, 5.474, 17.15]]}, "run_times": ["melt and quench of 2 cells with the learned potential PET-MAD, 64 runs (160 atoms): 2,052 to 5,844 s each on 4 vCPUs (AMD EPYC, Intel Xeon).", "r²SCAN relaxation, 127 runs (160 atoms): 99 to 671 s each on 16 vCPUs (AMD EPYC, Intel Xeon).", "HSE06 single point, 4 runs (160 atoms): 463 to 882 s each on 16 vCPUs (AMD EPYC, Intel Xeon)."]}